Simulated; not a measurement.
{"formula": "ScV2Fe9", "space_group": "R-3m", "property": "Bader charges", "method": {"name": "r²SCAN, with Bader's analysis of the density", "program": "our DFT code", "known_error": "In our tests on over 100 crystals, our DFT code's and VASP's mean charges of an element differed by 0.01 e in the median, and by about 0.3 e at most, in perchlorates, where our DFT code's match a calculation with all the electrons."}, "notes": ["Sites are numbered by element in the order of the structure's list, and are given only where an element's atoms differ by 0.05 e or more.", "A Bader charge is not an oxidation state: in a salt it's usually smaller, and in an alloy it also counts how the atoms share the space.", "Our own script averages the atoms' charges, and gives any maximum of the density on a bond between two like atoms of a non-metal or metalloid to those atoms.", "Electrons between the atoms, as in an electride, count as an atom's unless the density has a maximum there.", "The remaining notes are on the crystal's structure and ground state.", "r²SCAN puts the magnetic metals Cr, Fe and Co too low in energy beside many of their compounds, so one that has been made can seem unstable, most of all where that element is among its competing phases.", "r²SCAN can give a metal moments that are too large, or that the real one lacks, and can choose the wrong order."], "values": {"mean_charges_e": {"Sc": 1.6, "V": 0.88, "Fe": -0.37}, "charges_of_unlike_sites_e": {"Fe1": -0.44, "Fe2": -0.34, "Fe3": -0.37}, "mean_basin_volumes_Å3": {"Sc": 10.9, "V": 12.3, "Fe": 13.8}}, "structure": {"cell": {"a": 4.854, "c": 23.448}, "sites": [["Sc", "3a", 0, 0, 0], ["V", "6c", 0, 0, 0.1437], ["Fe", "3b", 0, 0, 0.5], ["Fe", "6c", 0, 0, 0.333], ["Fe", "18h", 0.1659, 0.8341, 0.2474]], "relaxed_in": "r²SCAN", "starting_structure": "a calculated one from the Alexandria database"}, "ground_state": {"method": "r²SCAN", "program": "our DFT code", "energy_above_hull_meV_per_atom": 100, "magnetic_order": "ferrimagnetic"}, "run_times": {"this_property": ["Our DFT code, r²SCAN single point with Bader charges (12 atoms, 500 k-points, spin-polarised): 30 s on 16 vCPUs (Intel Xeon)."]}}